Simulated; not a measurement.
{"formula": "SrIn4Ga3", "space_group": "P4/mmm", "property": "relaxed structure and formation energy", "method": {"name": "r²SCAN", "program": "dft", "known_error": "On alloys and other crystals with few anions or none in our tests, it missed measured formation enthalpies by 0.05 eV per atom and volumes by 1.5% on average. Its competing phases and elements may have used any of our builds. Put on one zero, their energies agreed within 0.13 meV per atom in nine of ten, but about one magnetic run in fifty ended in another state."}, "notes": ["A learned potential took the relaxation's first steps, and DFT finished it. No distortion of lower symmetry was looked for, except any that an order of spins or orbitals brings, so the crystal may be unstable against one.", "The hull is built from a list of measured and predicted phases of these elements, in the same method. Most of those were relaxed by a learned potential and then loosely by DFT, which in a few left the potential's cell as it was.", "The states at the Fermi level are averaged over about 0.1 eV.", "A label such as Ga1 counts that element's sites, in the structure's order.", "The formation energy is relative to fcc Sr (ferromagnetic in r²SCAN, unlike the real metal; the moments lower that metal by about 8 meV per Sr atom), tetragonal In and α-Ga.", "Our list of phases has no other structure of this formula, so none was compared."], "structure": {"cell": {"a": 4.932, "c": 8.214}, "sites": [["Sr", "1a", 0, 0, 0], ["In", "4i", 0, 0.5, 0.3168], ["Ga", "1b", 0, 0, 0.5], ["Ga", "2h", 0.5, 0.5, 0.1509]], "relaxed_in": "r²SCAN", "before_relaxation": {"source": "a calculated one from the Alexandria database", "space_group": "P4/mmm", "cell": {"a": 4.963, "c": 8.45}, "sites": [["Sr", "1a", 0, 0, 0], ["In", "4i", 0, 0.5, 0.3143], ["Ga", "1b", 0, 0, 0.5], ["Ga", "2h", 0.5, 0.5, 0.1492]]}}, "values": {"formation_energy_eV_per_atom": -0.255, "energy_above_hull_meV_per_atom": 40, "cohesive_energy_eV_per_atom": 2.74, "band_gap_eV": 0.0, "states_at_fermi_level_per_eV_per_atom": 0.29, "unenhanced_sommerfeld_coefficient_mJ_per_K2_per_mol_of_atoms": 0.68, "density_g_per_cm3": 6.28, "volume_Å3_per_atom": 24.97, "magnetic_order": "none", "dimensions_of_bonding": 3, "is_polar": false, "nearest_neighbours_Å": {"Ga–Ga": 2.48, "In–Ga": 2.82, "Sr–In": 3.59}, "neighbours": {"Sr": "8 In at 3.59 Å and 8 Ga at 3.70 Å", "In": "4 Ga (2 at 2.82 and 2 at 2.89 Å), 5 In (1 at 3.01 and 4 at 3.49 Å) and 2 Sr at 3.59 Å", "Ga1": "8 In at 2.89 Å [cube]", "Ga2": "1 Ga at 2.48 Å, 4 In at 2.82 Å and 4 Sr at 3.70 Å"}, "lowest_mixture_of_other_formulas": [{"formula": "SrGa4", "space_group": "I4/mmm", "share_of_atoms": 0.469, "formation_energy_eV_per_atom": -0.479, "structure_is_from": "the Materials Project"}, {"formula": "In", "space_group": "Cmce", "share_of_atoms": 0.312, "formation_energy_eV_per_atom": -0.019, "lies_below_the_elements_reference": true, "structure_is_by_analogy": true}, {"formula": "SrIn6", "space_group": "P4/nbm", "share_of_atoms": 0.219, "formation_energy_eV_per_atom": -0.297, "structure_is_from": "Alexandria"}], "energy_above_that_mixture_meV_per_atom": 40}, "notes_on_the_results": {"notes": ["No moments survive from a start with parallel spins."]}, "run_times": {"relaxation_and_ground_state": ["The learned potential PET-MAD, first guess at the structure, which DFT may not use (8 atoms): 14 s on 4 vCPUs (AMD EPYC).", "r²SCAN single point, 4 runs (8 atoms): from 6 s (150 k-points, light settings) to 14 s (432 k-points) on 4 vCPUs (AMD EPYC), summing to 45 s.", "r²SCAN relaxation (8 atoms, 192 k-points, 5 steps): 16 s on 4 vCPUs (AMD EPYC).", "r²SCAN relaxation (8 atoms, 432 k-points, 5 steps): 9 s on 16 vCPUs (AMD EPYC).", "r²SCAN single point with band energies (8 atoms, 216 k-points, bands at 121 k-points): 26 s on 4 vCPUs (AMD EPYC).", "Together these used 9.1 vCPU-minutes."]}}